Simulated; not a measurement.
{"formula": "In6Al7", "space_group": "R-3m", "property": "relaxed structure and formation energy", "method": {"name": "r²SCAN", "program": "dft", "known_error": "On alloys and other crystals with few anions or none in our tests, it missed measured formation enthalpies by 0.05 eV per atom and volumes by 1.5% on average. Its competing phases and elements may have used any of our builds. Put on one zero, their energies agreed within 0.13 meV per atom in nine of ten, but about one magnetic run in fifty ended in another state."}, "notes": ["A learned potential took the relaxation's first steps, and DFT finished it. No distortion of lower symmetry was looked for, except any that an order of spins or orbitals brings, so the crystal may be unstable against one.", "The hull is built from a list of measured and predicted phases of these elements, in the same method. Most of those were relaxed by a learned potential and then loosely by DFT, which in a few left the potential's cell as it was.", "The states at the Fermi level are averaged over about 0.1 eV.", "A label such as In1 counts that element's sites, in the structure's order.", "Our list of phases has no other structure of this formula, so none was compared."], "values": {"formation_energy_eV_per_atom": 0.138, "energy_above_hull_meV_per_atom": 138, "cohesive_energy_eV_per_atom": 2.9, "band_gap_eV": 0.0, "states_at_fermi_level_per_eV_per_atom": 0.39, "unenhanced_sommerfeld_coefficient_mJ_per_K2_per_mol_of_atoms": 0.93, "density_g_per_cm3": 5.37, "volume_Å3_per_atom": 20.88, "magnetic_order": "none", "dimensions_of_bonding": 3, "is_polar": false, "nearest_neighbours_Å": {"Al–Al": 2.79, "In–Al": 3.03}, "neighbours": {"In1": "6 Al (3 at 3.11 and 3 at 3.15 Å) and 9 In (3 at 3.23, 3 at 3.56 and 3 at 3.58 Å)", "In2": "12 Al (3 at 3.07, 3 at 3.24 and 6 at 3.46 Å) and 4 In (1 at 3.20 and 3 at 3.28 Å)", "In3": "6 Al at 3.03 Å and 8 In at 3.04 to 3.58 Å", "Al1": "6 Al at 2.83 Å and 6 In at 3.24 Å [icosahedron]", "Al2": "5 Al (2 at 2.79, 2 at 2.80 and 1 at 2.83 Å) and 7 In at 3.03 to 3.46 Å [icosahedron]"}, "lowest_mixture_of_other_formulas": [{"formula": "Al", "share_of_atoms": 0.538}, {"formula": "In", "share_of_atoms": 0.462}], "energy_above_that_mixture_meV_per_atom": 138}, "structure": {"cell": {"a": 5.594, "c": 30.057}, "sites": [["In", "6c", 0, 0, 0.1658], ["In", "6c", 0, 0, 0.3429], ["In", "6c", 0, 0, 0.4494], ["Al", "3a", 0, 0, 0], ["Al", "18h", 0.1665, 0.8335, 0.744]], "relaxed_in": "r²SCAN", "before_relaxation": {"source": "a calculated one from the Alexandria database", "space_group": "R-3m", "cell": {"a": 5.573, "c": 31.422}, "sites": [["In", "6c", 0, 0, 0.1644], ["In", "6c", 0, 0, 0.3463], ["In", "6c", 0, 0, 0.4509], ["Al", "3a", 0, 0, 0], ["Al", "18h", 0.1666, 0.8334, 0.7429]]}}, "notes_on_the_results": {"notes": ["The formation energy is relative to tetragonal In and fcc Al.", "No moments survive from a start with parallel spins."]}, "run_times": {"relaxation_and_ground_state": ["The learned potential PET-MAD, first guess at the structure, which DFT may not use (13 atoms): 17 s on 4 vCPUs (AMD EPYC).", "r²SCAN single point, 2 runs (13 atoms): 12 s (32 k-points, spin-polarised) and 15 s (196 k-points, light settings) on 4 vCPUs (Intel Xeon).", "r²SCAN single point (13 atoms, 196 k-points, spin-polarised, light settings): 7 s on 16 vCPUs (AMD EPYC).", "r²SCAN relaxation, 2 runs (13 atoms): 11 s (392 k-points, 6 steps) and 18 s (196 k-points, 10 steps) on 16 vCPUs (Intel Xeon).", "r²SCAN single point with band energies (13 atoms, 196 k-points, bands at 98 k-points): 16 s on 16 vCPUs (Intel Xeon).", "Together these used 17 vCPU-minutes."]}}